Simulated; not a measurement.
{"formula": "K2CeHgS4", "space_group": "P2/m", "property": "refractive index and optical absorption", "method": {"name": "r²SCAN+rVV10 by independent particles, moved to HSE06's gap, without excitons, local fields, phonons or spin–orbit coupling", "program": "dft", "known_error": "In our tests on 54 crystals with direct gaps over 1.2 eV, it missed the refractive index measured below the gap by 3% on average, while Abbe numbers were about a quarter too high, and absorption near the edge was often only half the measured."}, "notes": ["The onsets share the error of HSE06's gap. In our three tests on gaps that end in an empty f level, HSE06 without spin–orbit coupling lay 0 to 1.1 eV above the measured optical gap.", "Coordinates of k are in the reciprocal axes of the conventional cell.", "The remaining notes are on the crystal's structure and ground state.", "r²SCAN leaves the 4f electron of trivalent Ce at the Fermi level, which can make an insulator a metal. A partly filled 4f shell has several states in r²SCAN, and a calculation can end in one that is up to 0.1 eV per atom above the lowest.", "Without spin–orbit coupling, a narrow gap in r²SCAN+rVV10 of a compound of Sb, Te, Hg or Tl can be too wide as well as too narrow.", "With spin–orbit coupling a gap in r²SCAN+rVV10 is usually too narrow, so it needn't be nearer the real one than the gap without."], "caution": "Some of these results are doubtful; see the notes after them.", "values": {"refractive_index_at_long_wavelengths": 2.43, "electronic_permittivity": 5.9, "refractive_index_at_589_nm": 2.58, "refractive_index_at_589_nm_by_polarisation": {"at 18° from c": 2.45, "at 38° from a": 2.53, "along b": 2.77}, "birefringence_at_long_wavelengths": 0.304, "birefringence_at_589_nm": 0.32, "abbe_number": null, "onset_of_direct_absorption_at_1_per_μm_eV": 1.71, "onset_above_band_gap_eV": 0.35, "onset_of_direct_absorption_at_10_per_μm_eV": 2.04, "direct_absorption_at_589_nm_per_μm": 11, "efficiency_of_an_ideal_solar_cell_0.5_μm_thick_by_direct_absorption_percent": 20.7}, "structure": {"cell": {"a": 7.06, "b": 4.047, "c": 7.734, "beta": 110.35}, "sites": [["K", "1a", 0, 0, 0], ["K", "1e", 0.5, 0.5, 0], ["Ce", "1f", 0, 0.5, 0.5], ["Hg", "1g", 0.5, 0, 0.5], ["S", "2m", 0.2135, 0, 0.7179], ["S", "2n", 0.2661, 0.5, 0.307]], "relaxed_in": "r²SCAN+rVV10", "starting_structure": "a calculated one from the Alexandria database"}, "ground_state": {"method": "r²SCAN+rVV10", "program": "dft", "energy_above_hull_meV_per_atom": 63, "magnetic_order": "none"}, "notes_on_the_results": {"notes": ["Every transition is moved up by 0.96 eV, which makes the least direct gap 1.62 eV, as in HSE06. The band gap in HSE06 is 1.37 eV, and without phonons nothing is absorbed between the two.", "The transition across r²SCAN+rVV10's least direct gap, at the zone-boundary point k = (0.5, 0, 0), is forbidden or nearly so: its Kane energy 2|p|²/m is under 0.01 eV. No transition at that point up to 3.0 eV higher has a mean Kane energy of 1 eV.", "Some polarisation reaches 1 per μm at 1.66 eV, and at 2.01 eV all of them do, a spread of 0.35 eV. The first polarisation lies along b and the last nearly perpendicular to the ab plane, 90° apart. In between, the strongest absorption falls back to 2.0 per μm, at 1.83 eV.", "Up to 9 eV, the mean ε₂, smoothed by 0.1 eV, has 5 peaks, of which the lowest in energy and the most prominent are 2.6 at 2.4 eV, 6.6 at 4.8 eV, 6.4 at 7.4 eV and 6.0 at 8.6 eV.", "Light of 589 nm lies above the direct gap, so the index there is the real part of a complex one, which we haven't tested and which can change fast with the wavelength. The mean index doesn't rise from 656 nm to 486, where it is 2.82 and 2.44, so it has no Abbe number.", "Sunlight (AM1.5G) offers 34.2 mA/cm² above the band gap of 1.37 eV, of which a film 500 nm thick on a mirror, with no reflection at its front, absorbs 21.3 by direct transitions. With only the radiative loss of a perfect absorber with that gap, a film's efficiency would be 20.7%. That is as uncertain as the absorption near the edge.", "The shift exceeds the gap that it corrects, so the strength of the absorption near the edge is uncertain. If p, d or f levels of Hg form a band edge, spin–orbit coupling mixes them, which can brighten a weak or forbidden transition, though not one that parity forbids, and can shrink the spread between polarisations. r²SCAN+rVV10 misplaces the f levels of Ce, so the transitions from or to them are unreliable.", "Spin–orbit coupling, which is left out, narrows the least direct gap by 0.15 eV, and may move the onsets by as much.", "The remaining notes are on the crystal's structure and ground state.", "Its Ce comes out tetravalent, with no moment, which is doubtful in a compound without N, O, F or Cl: in our tests Ce was trivalent in all 30 such compounds that had a gap and a measured structure, though most of their formulas ask for that. So the real crystal, if it exists, may have moments on Ce, and then a narrower gap or none, whatever the method's usual error."]}, "run_times": {"this_property": ["HSE06 single point with band energies (8 atoms, 80 k-points, bands at 5 k-points): 2.7 min on 16 vCPUs (Intel Xeon).", "r²SCAN+rVV10 single point with independent-particle optics (8 atoms, 168 k-points, 84-point k-mesh for the optics, 87 bands, k·p interpolation between the k-points): 66 s on 4 vCPUs (Intel Xeon).", "r²SCAN+rVV10 single point with independent-particle optics (8 atoms, 168 k-points, 1 k-point for the optics, 25 empty bands): 52 s on 4 vCPUs (Intel Xeon).", "Together these used 52 vCPU-minutes."]}}